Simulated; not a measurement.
{"formula": "CsPb2PuO6", "space_group": "R3", "property": "effective masses", "method": {"name": "r²SCAN without spin–orbit coupling or phonons, as the bare bands' conductivity masses, averaged over each edge's carriers at 300 K", "program": "The DFT code and BoltzTraP2 26.3.1", "known_error": "We have no test on magnets or on bands as narrow as its electrons', whose masses depend strongly on the functional, and whose real carriers often hop as small polarons."}, "notes": ["A carrier's mass is the harmonic mean over directions.", "The distance to the next band is the least at one k-point, among the states within 0.1 eV of the edge.", "The masses are averaged over magnetic domains.", "The moments are held in their order, which a real crystal may have lost at 300 K. Another order, even of nearly the same energy, can halve or double a heavy mass.", "Values are capped at 50 mₑ. A heavier mass is only rough, and the interpolation's noise can make it far too light.", "In reality an actinide's 5f bands are much changed by spin–orbit coupling and by correlation, which are left out, so the figures for any edge that is made of them are only a rough guide.", "The remaining notes are on the crystal's structure and ground state.", "A partly filled 5f shell has several states in r²SCAN, and a calculation can end in one that is up to 0.1 eV per atom above the lowest, with another gap and another ranking of the magnetic orders.", "r²SCAN puts the filled 5f levels of plutonium too high and the empty ones too low, so the real gap may be much wider than r²SCAN's, as it was by 1.5 to 2 eV in our tests of three dioxides.", "With spin–orbit coupling a gap in r²SCAN is usually too narrow, so it needn't be nearer the real one than the gap without.", "r²SCAN can choose the wrong magnetic order, or give one to a crystal that really has none."], "caution": "The crystal's structure or ground state is in some doubt; see the notes after the results.", "structure": {"cell": {"a": 6.121, "c": 18.559}, "sites": [["Cs", "3a", 0, 0, 0], ["Pb", "3a", 0, 0, 0.2178], ["Pb", "3a", 0, 0, 0.7663], ["Pu", "3a", 0, 0, 0.5577], ["O", "9b", 0.0211, 0.4576, 0.1653], ["O", "9b", 0.145, 0.7845, 0.287]], "relaxed_in": "r²SCAN", "starting_structure": "a calculated one from the Alexandria database"}, "values": {"electron_mass_mₑ": 17, "electron_masses_by_direction_mₑ": {"in the ab plane": 12, "along c": "over 50"}, "electron_density_of_states_mass_mₑ": 16, "effective_density_of_conduction_states_at_300_K_per_cm3": 1.6e+21, "distance_to_the_next_conduction_band_of_its_spin_eV": 0.0, "hole_mass_mₑ": 1.8, "hole_masses_by_direction_mₑ": {"in the ab plane": 2.2, "along c": 1.4}, "hole_density_of_states_mass_mₑ": 6.9, "effective_density_of_valence_states_at_300_K_per_cm3": 4.6e+20, "distance_to_the_next_valence_band_of_its_spin_eV": 0.01}, "ground_state": {"method": "r²SCAN", "program": "dft", "energy_above_hull_meV_per_atom": 107, "magnetic_order": "antiferromagnetic", "kind_of_order_is_decided_in_this_method": false}, "notes_on_the_results": {"notes": ["Electrons: 12.1 mₑ in the ab plane and 140 along c, with a harmonic mean of 17.3. Their density-of-states mass, with all bands and valleys, is 15.8 mₑ. At the edge's own wavevector, the next band of its spin lies 0.06 eV higher. Among the states within 0.1 eV of the edge, that vertical distance falls to zero.", "The magnetic cell is twice as large as the crystal's primitive cell. That folds the bands, so the next band can be the same one, brought from another wavevector.", "The remaining notes are on the crystal's structure and ground state.", "The ground state's moments on plutonium are the spins alone, without the orbital moments that spin–orbit coupling brings. The real moments on plutonium, and their order, may be quite different, or they may vanish.", "The magnetic order is undecided, since the lowest states are too close to rank with confidence."]}, "run_times": {"this_property": ["r²SCAN single point with band energies, 6 runs (20 atoms, 100 k-points, spin-polarised): from 2.1 min (bands at 1 k-point) to 7.2 min (bands at 290 k-points) on 16 vCPUs (Intel Xeon), summing to 32 min.", "BoltzTraP2, band interpolation and Boltzmann transport (20 atoms, 20 bands, 600 irreducible k-points): 10 s on 4 vCPUs (AMD EPYC).", "Together these used 8.5 vCPU-hours."]}}